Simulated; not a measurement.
{"formula": "CaWO4", "space_group": "P2/c", "property": "electric field gradients and quadrupole couplings", "method": {"name": "r²SCAN", "program": "dft", "known_error": "In our tests on 74 crystals, 83 quadrupole couplings of various elements lay typically 10% from the measured ones, and within 25% four times in five, though small ones can be far off."}, "notes": ["The gradients are for atoms at rest. Vzz is the tensor's principal value of largest size. A coupling is the size of eQVzz/h, for the isotope's tabulated quadrupole moment Q (Stone, IAEA, INDC(NDS)-0833, 2021). A site's number counts its element's sites in the structure's order.", "Spin–orbit coupling is left out, which can move the gradients at and beside W. In our tests it moved some heavy elements' by next to nothing, and Bi's in Bi₂Se₃ by over half.", "We haven't compared a gradient at W with measurement, so the known error doesn't cover it.", "The remaining notes are on the crystal's structure and ground state.", "In a wide-gap oxide of Ti, V, Nb, Ta, Mo or W, the gap in r²SCAN is typically 0 to 15% below the measured edge of absorption, by our tests."], "caution": "Some of these results are doubtful; see the notes after them.", "values": {"sites": {"Ca": {"Vzz_1e21_V_per_m2": 2.28, "asymmetry": 0.77, "isotope": "43Ca", "quadrupole_coupling_size_MHz": 2.25, "highest_NQR_line_MHz": 0.451}, "W": {"Vzz_1e21_V_per_m2": -25.4, "asymmetry": 0.22}, "O1": {"Vzz_1e21_V_per_m2": 1.17, "asymmetry": 0.93, "Vzz_axis": "at 83° to its shortest bond (to W)", "isotope": "17O", "quadrupole_coupling_size_MHz": 0.727, "highest_NQR_line_MHz": 0.195}, "O2": {"Vzz_1e21_V_per_m2": 3.64, "asymmetry": 0.45, "Vzz_axis": "at 23° to its shortest bond (to W)", "isotope": "17O", "quadrupole_coupling_size_MHz": 2.26, "highest_NQR_line_MHz": 0.653}}}, "structure": {"cell": {"a": 5.161, "b": 5.713, "c": 5.189, "beta": 94.28}, "sites": [["Ca", "2e", 0, 0.2209, 0.25], ["W", "2f", 0.5, 0.6844, 0.25], ["O", "4g", 0.2647, 0.1157, 0.6121], ["O", "4g", 0.2901, 0.4169, 0.0164]], "relaxed_in": "r²SCAN", "starting_structure": "a guess, made by putting other elements into another crystal's structure, and relaxing or resizing it with learned potentials"}, "ground_state": {"method": "r²SCAN", "program": "dft", "energy_above_hull_meV_per_atom": 33, "magnetic_order": "none"}, "notes_on_the_results": {"notes": ["By Löwdin's projections, O1's p orbital along the axis of Vzz holds 1.61 electrons, and the two across it 1.62 each on average; O2's p orbital along the axis of Vzz holds 1.59 electrons, and the two across it 1.69 each on average. These counts move charge from anions to cations, so they compare only between sites with like neighbours, and to about 0.03 electron. In our tests an imbalance of under 0.2 electron followed the gradient poorly.", "Where the asymmetry is near 1, Vzz's sign and axis say little.", "The remaining notes are on the crystal's structure and ground state.", "The crystal lies 33 meV per atom above another structure of this formula, a measured one (COD 9009627) in space group I4_1/a."]}, "run_times": {"this_property": ["r²SCAN single point with electric field gradients (12 atoms, 240 k-points): 9 s on 4 vCPUs (AMD EPYC).", "r²SCAN single point (12 atoms, 240 k-points): 15 s on 4 vCPUs (AMD EPYC).", "Together these used 96 vCPU-seconds."]}}